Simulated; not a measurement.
{"material": "amorphous SiO₂/largely crystalline HfO₂ with an oxide layer of 50% Ta and 50% Tl", "family": "dipole layers between amorphous silica and largely crystalline hafnia", "design": {"dopant": "Tl", "codopant": "Ta", "share": 50}, "added_cations_1e14_per_cm2": {"Ta": 3.63, "Tl": 3.63}, "method": "Learned potentials made this structure. NEP89 quenched the two films, and PET-MAD relaxed them, and then, with every mass set to 25 u, melted the middle of the stack at 5000 K, held it at 3200 K for 4.5 ps, cooled it to 1400 K in 9 ps and then to 100 K, and relaxed it. r²SCAN at 500 eV (PAW, Γ point, dipole correction) then relaxed it for up to 12 steps, towards 0.12 eV/Å. Atoms tagged 0 stayed where the potentials put them, and those tagged 2 moved as one body. The undoped stacks' and crystalline oxides' values were calculated beforehand in the DFT code, with the same PAW files. A threshold shift is the vacuum step of a blank, which is the same stack with a layer of HfO₂, less this stack's.", "check_against_measurements": "This method missed its check: for six elements, differences between mean shifts were 0.32 V off, where 0.25 was allowed and predicting no change gives 0.44. That supports a large change's direction, and not its size. The other quantities are unchecked. No measured shift was compared for Tl.", "limits": "There is no silicon channel, gate metal or fixed charge, and the layer was put at the interface by hand. The potentials have no explicit long-range electrostatics. PET-MAD's energies favour large dipoles more than r²SCAN's do, so it probably exaggerates differences between layers. The slab's free faces can set its gap. The melt's height is fixed by an assumed volume for each oxide, which the added thickness mostly repeats.", "note": "This is one small glass. Its step scatters from glass to glass by 0.6 to 1.2 V, depending on the layer, so only the mean of many is a prediction. A state's shares are as the DFT code divides it among the atoms, and another division would give other shares.", "zero_of_the_shifts": "The blank only adds HfO₂ to HfO₂, which should shift nothing, yet its vacuum step lies 0.26 ± 0.05 V from that of the stack with no layer, for an unknown cause. So the zero of these shifts is unsure by about that much, and those from the blank were mostly more negative than the measured ones.", "threshold_shift_of_all_cells_V": {"mean": -0.627, "standard_error": 0.073, "cells": 128, "mean_from_the_stack_with_no_layer": -0.362}, "r2SCAN": {"vacuum_step_hafnia_less_silica_eV": -1.451, "slab_gap_eV": 3.455, "highest_filled_state_shares": {"O": 0.73, "Si": 0.03, "Hf": 0.0, "Ta": 0.0, "Tl": 0.23}, "lowest_empty_state_shares": {"O": 0.36, "Si": 0.0, "Hf": 0.08, "Ta": 0.53, "Tl": 0.02}, "threshold_shift_V": 0.475, "largest_force_left_eV_per_angstrom": 0.077, "dopants": {"Ta": {"effective_coordination_number": 4.47, "oxygen_bond_angstrom": 1.894, "share_of_its_oxygens_on_Si": 0.12, "share_of_its_oxygens_on_Hf": 0.62}, "Tl": {"effective_coordination_number": 3.07, "oxygen_bond_angstrom": 2.628, "share_of_its_oxygens_on_Si": 0.5, "share_of_its_oxygens_on_Hf": 0.33}}, "Si_O_Si_bridges": 45, "oxygens_on_one_Si": 6, "O_O_bonds": 0}, "structure_from_the_learned_potentials": {"cell_angstrom": [10.5, 10.5, 30.0], "elements": "O O O O O O Si O Si Si Si O O O O O Si Si Si O O O O O O Si Si Si O O O Si O O O O Si O O O O Si O O O O Si Si O O Si Si O O Si O O O O O Si Si Si Si O O O Si O O O Si O O Hf O O Hf O Hf O O O Hf O Hf O O O O Hf O Hf Hf Hf Hf O O O O O O Hf O O O Hf O Hf O O O O Hf O O Hf Hf O O O Hf O O Hf O Hf O O O Hf Hf O O O Hf Hf O O O O Hf O O Ta Tl O O O Ta Tl O Tl O Ta O O Tl O O O O Ta O", "tags": "10111001101101000101001001100010000101111001000010001111001111100101010121112212222122111221211121121122211112112222121221122112211122122111222111111111111111111111", "positions_angstrom": [[7.837, 2.642, 9.983], [5.072, 6.774, 6.733], [5.748, 5.744, 10.038], [7.826, 4.331, 11.874], [1.478, 8.149, 12.065], [7.881, 7.636, 6.396], [1.552, 8.604, 6.738], [5.905, 8.03, 11.327], [4.179, 5.342, 10.041], [4.148, 9.952, 6.571], [8.332, 0.046, 11.889], [4.484, 9.81, 12.581], [2.979, 3.093, 6.64], [3.666, 1.96, 12.819], [3.766, 5.393, 8.463], [9.77, 1.144, 8.828], [4.413, 2.364, 6.872], [5.205, 7.637, 15.722], [8.202, 1.289, 9.232], [3.916, 3.838, 10.719], [1.189, 4.68, 8.222], [5.832, 3.13, 6.564], [1.846, 0.084, 12.621], [2.469, 7.542, 7.603], [9.342, 5.638, 5.675], [1.909, 6.652, 11.551], [3.356, 0.35, 13.138], [9.357, 4.074, 6.122], [6.7, 7.83, 8.588], [0.802, 9.751, 7.602], [1.092, 6.538, 10.145], [0.252, 5.694, 9.083], [4.373, 0.968, 6.024], [9.897, 6.681, 8.083], [2.63, 5.498, 6.14], [8.047, 6.753, 10.638], [3.447, 0.871, 9.025], [8.319, 1.628, 12.324], [0.794, 9.902, 10.203], [5.908, 2.487, 11.716], [9.771, 5.912, 12.487], [7.42, 2.819, 6.844], [1.883, 1.278, 8.842], [3.454, 6.483, 10.933], [0.444, 3.66, 6.034], [4.423, 2.023, 8.46], [1.805, 4.212, 6.765], [0.62, 0.262, 8.841], [7.211, 9.738, 12.742], [3.784, 10.035, 8.164], [9.432, 7.019, 6.542], [6.34, 7.835, 7.01], [9.358, 1.744, 16.76], [9.717, 4.845, 10.022], [6.583, 7.145, 10.111], [1.94, 5.643, 12.781], [8.34, 2.939, 5.436], [7.462, 1.465, 7.777], [5.748, 8.105, 14.196], [3.874, 1.034, 10.576], [4.344, 2.396, 11.383], [8.86, 5.479, 11.273], [5.81, 8.884, 12.717], [3.541, 6.37, 7.188], [8.438, 3.956, 7.52], [7.935, 0.041, 10.278], [2.795, 9.296, 5.866], [7.475, 2.81, 11.546], [5.598, 9.187, 6.446], [9.785, 9.891, 12.263], [0.24, 7.899, 5.999], [0.841, 9.598, 11.79], [7.78, 3.188, 22.546], [8.882, 3.884, 14.707], [2.434, 6.642, 20.419], [6.649, 8.744, 20.004], [7.78, 10.189, 22.547], [3.942, 1.435, 23.044], [3.848, 3.004, 15.744], [1.276, 6.684, 24.139], [7.824, 1.437, 24.504], [10.308, 6.686, 22.745], [10.307, 3.185, 22.747], [7.732, 2.995, 20.403], [2.571, 4.934, 24.515], [1.277, 3.184, 24.139], [3.807, 8.303, 20.876], [1.529, 1.82, 16.848], [9.54, 4.911, 17.196], [7.824, 4.936, 24.502], [6.531, 3.183, 24.133], [1.281, 10.193, 18.587], [9.194, 4.935, 23.031], [2.243, 3.311, 20.469], [4.929, 8.482, 18.951], [8.071, 10.218, 20.41], [0.13, 1.434, 24.559], [9.106, 3.051, 19.004], [6.349, 1.402, 14.731], [5.384, 1.433, 24.564], [6.068, 3.576, 19.281], [4.029, 10.262, 19.138], [1.277, 10.183, 24.139], [0.13, 4.935, 24.561], [2.53, 6.688, 22.557], [3.569, 4.953, 20.856], [10.11, 4.982, 19.183], [8.547, 4.978, 20.717], [4.937, 1.664, 19.262], [10.306, 10.184, 22.748], [1.256, 8.439, 20.41], [3.721, 1.538, 20.944], [5.055, 10.184, 22.752], [6.53, 6.683, 24.132], [2.571, 1.437, 24.516], [5.383, 8.433, 24.564], [2.223, 6.725, 16.95], [9.194, 1.434, 23.032], [1.209, 1.5, 20.301], [2.529, 3.189, 22.556], [7.781, 6.688, 22.546], [7.726, 6.948, 20.374], [6.157, 6.398, 19.084], [2.572, 8.436, 24.513], [3.943, 8.434, 23.042], [8.999, 8.463, 20.966], [0.1, 8.461, 18.718], [5.384, 4.934, 24.564], [7.823, 8.436, 24.501], [6.795, 3.776, 16.792], [2.362, 10.243, 20.357], [0.185, 1.435, 18.388], [0.129, 8.433, 24.561], [5.055, 3.184, 22.752], [3.628, 7.263, 15.601], [6.531, 10.183, 24.134], [9.194, 8.434, 23.031], [1.135, 6.367, 18.768], [8.999, 1.436, 20.987], [3.391, 2.849, 18.75], [5.055, 6.683, 22.75], [3.942, 4.934, 23.043], [2.529, 10.19, 22.557], [0.963, 4.908, 20.782], [2.46, 3.404, 17.077], [4.067, 5.134, 13.724], [1.68, 4.901, 16.238], [5.423, 8.688, 16.954], [9.115, 6.895, 18.975], [5.751, 5.047, 17.768], [0.483, 3.7, 13.12], [3.395, 7.268, 18.578], [8.185, 10.271, 15.597], [3.553, 0.25, 14.759], [4.821, 1.389, 15.633], [0.779, 8.057, 16.891], [9.27, 10.152, 18.778], [9.091, 6.556, 14.642], [3.948, 4.95, 17.541], [5.372, 1.114, 17.375], [1.062, 3.536, 18.62], [6.64, 1.186, 20.189], [8.656, 3.482, 16.428], [5.996, 6.283, 16.263]]}, "structure_after_r2SCAN": {"cell_angstrom": [10.5, 10.5, 30.0], "elements": "O O O O O O Si O Si Si Si O O O O O Si Si Si O O O O O O Si Si Si O O O Si O O O O Si O O O O Si O O O O Si Si O O Si Si O O Si O O O O O Si Si Si Si O O O Si O O O Si O O Hf O O Hf O Hf O O O Hf O Hf O O O O Hf O Hf Hf Hf Hf O O O O O O Hf O O O Hf O Hf O O O O Hf O O Hf Hf O O O Hf O O Hf O Hf O O O Hf Hf O O O Hf Hf O O O O Hf O O Ta Tl O O O Ta Tl O Tl O Ta O O Tl O O O O Ta O", "tags": "10111001101101000101001001100010000101111001000010001111001111100101010121112212222122111221211121121122211112112222121221122112211122122111222111111111111111111111", "positions_angstrom": [[7.858, 2.661, 9.956], [5.072, 6.774, 6.733], [5.733, 5.808, 10.072], [7.802, 4.393, 11.814], [1.444, 8.186, 12.071], [7.881, 7.636, 6.396], [1.552, 8.604, 6.738], [5.885, 8.166, 11.251], [4.166, 5.405, 10.039], [4.148, 9.952, 6.571], [8.328, 0.123, 11.871], [4.412, 9.949, 12.493], [2.979, 3.093, 6.64], [3.635, 2.073, 12.791], [3.766, 5.393, 8.463], [9.77, 1.144, 8.828], [4.413, 2.364, 6.872], [5.01, 8.086, 15.558], [8.202, 1.289, 9.232], [3.901, 3.911, 10.709], [1.189, 4.68, 8.222], [5.832, 3.13, 6.564], [1.789, 0.164, 12.583], [2.469, 7.542, 7.603], [9.342, 5.638, 5.675], [1.884, 6.698, 11.523], [3.29, 0.464, 13.092], [9.357, 4.074, 6.122], [6.7, 7.83, 8.588], [0.802, 9.751, 7.602], [1.076, 6.58, 10.117], [0.252, 5.694, 9.083], [4.373, 0.968, 6.024], [9.897, 6.681, 8.083], [2.63, 5.498, 6.14], [8.034, 6.816, 10.65], [3.447, 0.871, 9.025], [8.332, 1.706, 12.297], [0.777, 9.897, 10.195], [5.9, 2.52, 11.631], [9.78, 5.998, 12.446], [7.42, 2.819, 6.844], [1.883, 1.278, 8.842], [3.432, 6.574, 10.886], [0.444, 3.66, 6.034], [4.423, 2.023, 8.46], [1.805, 4.212, 6.765], [0.62, 0.262, 8.841], [7.149, 9.897, 12.702], [3.784, 10.035, 8.164], [9.432, 7.019, 6.542], [6.34, 7.835, 7.01], [9.025, 2.298, 16.523], [9.707, 4.87, 10.02], [6.574, 7.199, 10.112], [1.956, 5.651, 12.713], [8.34, 2.939, 5.436], [7.462, 1.465, 7.777], [5.683, 8.322, 14.066], [3.84, 1.097, 10.574], [4.327, 2.468, 11.35], [8.853, 5.534, 11.254], [5.754, 9.058, 12.606], [3.541, 6.37, 7.188], [8.438, 3.956, 7.52], [7.923, 0.058, 10.272], [2.795, 9.296, 5.866], [7.467, 2.868, 11.505], [5.598, 9.187, 6.446], [9.75, 9.92, 12.252], [0.24, 7.899, 5.999], [0.808, 9.634, 11.783], [7.48, 3.808, 22.24], [8.472, 4.372, 14.528], [2.144, 7.243, 20.109], [6.395, 9.36, 19.682], [7.479, 10.81, 22.241], [3.641, 2.055, 22.737], [3.555, 3.451, 15.482], [0.976, 7.304, 23.832], [7.524, 2.057, 24.197], [10.008, 7.306, 22.438], [10.007, 3.806, 22.44], [7.449, 3.6, 20.123], [2.271, 5.554, 24.208], [0.976, 3.804, 23.833], [3.52, 8.907, 20.582], [1.196, 2.383, 16.533], [9.228, 5.509, 16.893], [7.523, 5.556, 24.196], [6.23, 3.803, 23.827], [1.014, 10.787, 18.272], [8.893, 5.555, 22.725], [1.957, 3.915, 20.152], [4.65, 9.07, 18.686], [7.811, 10.822, 20.101], [-0.17, 2.054, 24.253], [8.78, 3.689, 18.679], [6.131, 1.915, 14.532], [5.084, 2.053, 24.258], [5.721, 4.168, 19.125], [3.737, 10.844, 18.849], [0.976, 10.803, 23.833], [-0.171, 5.556, 24.254], [2.23, 7.308, 22.251], [3.284, 5.558, 20.535], [9.818, 5.599, 18.865], [8.276, 5.593, 20.42], [4.653, 2.228, 18.99], [10.006, 10.804, 22.442], [0.971, 9.036, 20.088], [3.428, 2.138, 20.646], [4.754, 10.804, 22.445], [6.23, 7.303, 23.826], [2.271, 2.058, 24.21], [5.083, 9.053, 24.258], [1.977, 7.27, 16.64], [8.894, 2.055, 22.725], [0.923, 2.099, 19.994], [2.228, 3.809, 22.25], [7.481, 7.308, 22.24], [7.455, 7.563, 20.078], [5.829, 6.973, 18.907], [2.271, 9.057, 24.207], [3.643, 9.054, 22.736], [8.719, 9.077, 20.673], [-0.144, 9.043, 18.366], [5.083, 5.554, 24.258], [7.522, 9.056, 24.195], [6.428, 4.303, 16.659], [2.066, 10.842, 20.049], [-0.106, 2.004, 18.084], [-0.171, 9.053, 24.255], [4.754, 3.804, 22.445], [3.438, 7.758, 15.352], [6.23, 10.803, 23.827], [8.894, 9.054, 22.725], [0.854, 6.971, 18.449], [8.728, 2.054, 20.672], [3.105, 3.39, 18.429], [4.755, 7.303, 22.444], [3.641, 5.554, 22.737], [2.228, 10.81, 22.251], [0.68, 5.515, 20.467], [2.157, 3.952, 16.768], [4.178, 5.418, 13.585], [1.398, 5.451, 15.913], [5.216, 9.212, 16.717], [8.837, 7.513, 18.67], [5.387, 5.578, 17.641], [0.38, 3.867, 13.287], [3.123, 7.856, 18.282], [7.901, 10.757, 15.518], [3.478, 0.436, 14.712], [4.59, 1.85, 15.4], [0.559, 8.636, 16.553], [9.005, 10.735, 18.466], [8.914, 7.02, 14.405], [3.587, 5.527, 17.281], [5.168, 1.645, 17.136], [0.782, 4.133, 18.317], [6.382, 1.783, 19.874], [8.288, 4.035, 16.254], [5.764, 6.762, 16.162]]}, "run_times": ["melt and quench of 2 cells with the learned potential PET-MAD, 64 runs (164 atoms): 2,117 to 5,622 s each on 4 vCPUs (AMD EPYC, Intel Xeon).", "r²SCAN relaxation, 128 runs (164 atoms): 115 to 777 s each on 16 vCPUs (AMD EPYC, Intel Xeon).", "HSE06 single point, 4 runs (164 atoms): 643 to 810 s each on 16 vCPUs (AMD EPYC)."]}